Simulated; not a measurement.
{"formula": "Pd16S7", "space_group": "I-43m", "property": "lattice thermal conductivity", "of": {"temperature_K": 600}, "method": {"name": "the phonons' Boltzmann equation with three-phonon, four-phonon and isotope scattering but none by electrons, and wave-like tunnelling between branches, on forces from r²SCAN", "program": "The DFT code, phono3py 4.13 and FourPhonon 1.3, with our own scripts for the force constants", "known_error": "In our tests near 300 K, some in PBEsol, crystals that were too anharmonic for this method or had imaginary modes came out at 0.3 to 4 times the measured value."}, "notes": ["In r²SCAN the crystal has no gap, or one of under 0.1 eV. Heat that electrons carry, which is most of a good metal's, is left out, and so is their scattering of phonons. In our test, InAs, InSb and black phosphorus, whose calculated gaps are under 0.1 eV, came within 13% of their measured conductivities. Cu, TiC and θ-TaN came within 15% of the lattice's part in published calculations that have that scattering, but W was 4 times as high. Al was about 2 to 3.5 times as high as published even without it. TiN, HfN, TaC and NbC, which were checked for their high values, were 4 to 9 times as high as published lattice parts.", "The supercells' electrons are smeared by 0.2 eV, which weakens any anomaly that comes from the Fermi surface.", "Wavevectors q are in the reciprocal axes of the conventional cell."], "caution": "Some of these results are doubtful; see the notes after them.", "values": {"conductivity_W_per_m_K": null}, "structure": {"cell": {"a": 8.986}, "sites": [["Pd", "8c", 0.1159, 0.1159, 0.1159], ["Pd", "24g", 0.1692, 0.1692, 0.4175], ["S", "6b", 0, 0.5, 0.5], ["S", "8c", 0.3438, 0.3438, 0.3438]], "relaxed_in": "r²SCAN", "starting_structure": "a measured one from the Crystallography Open Database"}, "ground_state": {"method": "r²SCAN", "program": "dft", "energy_above_hull_meV_per_atom": 0, "magnetic_order": "none"}, "notes_on_the_results": {"notes": ["The conductivity isn't settled, since in displacements as large as thermal motion's at 600 K the cubic forces are 33.2% of the harmonic ones, and we trust force constants of the lattice at rest only up to 30%. Its phonons' widths are on average 6.5% of their frequencies. The fitted force constants give no imaginary phonon.", "The solution itself came to 0.80 W/(m K), as a mean over directions. That and the figures below may be far off, and count as no values. In our tests, crystals that were too anharmonic mostly came out at 0.4 to 0.9 times their measured conductivities, but CuI at 4 times. The force constants were fitted to the forces in 48 randomly displaced supercells, without the long-range forces of Born charges, which need a gap.", "The heat capacity is 2.57 MJ/(m³ K). In displacements as large as classical thermal motion's, the cubic forces are 33% of the harmonic ones. The strongest bonds set that figure, which says little of a loosely held atom. Over all the modes, most of which carry little heat, the phonons' widths are on average 6.5% of their frequencies, and would be 3.8% without four-phonon scattering. Four-phonon collisions make 22% of the scattering of those that carry the heat.", "Half of the heat is carried by phonons below 40 cm⁻¹, and nine tenths below 122, in a spectrum that reaches 386 and whose widest gap runs from 190 to 257. Half is carried by free paths of over 4.4 nm, in modes that hold 0.90% of the heat capacity. Half is carried by phonons that are faster than 1.8 km/s, and half by those that live longer than 2.0 ps. These medians follow whichever modes still carry the heat, so more scattering can raise them.", "By frequency, in steps of 20 cm⁻¹ from zero, the shares of the heat are 13, 33, 22, 8, 8, 6, 4 and 3%, with 4% above 160. By branch, counted from the lowest at each wavevector, the first 6 carry 14, 29, 24, 2, 2 and 1%, and the other 63 together 27%.", "These are the 8 modes with the largest shares of the heat on this mesh of 343 wavevectors, each with its number of equivalent wavevectors, its frequency, speed and lifetime, and their joint share: branch 3 at q = (1/7, 1/7, 0), ×12, 35 cm⁻¹, 4.3 km/s, 4.6 ps, 14.7%; branch 2 at q = (1/7, 1/7, 0), ×12, 17 cm⁻¹, 2.3 km/s, 11 ps, 9.8%; branch 3 at q = (2/7, 1/7, 1/7), ×24, 56 cm⁻¹, 3.3 km/s, 1.7 ps, 4.8%; branch 2 at q = (3/7, 2/7, 1/7), ×48, 40 cm⁻¹, 1.9 km/s, 2.6 ps, 4.0%; branch 2 at q = (2/7, 1/7, 1/7), ×24, 26 cm⁻¹, 1.9 km/s, 4.0 ps, 3.7%; branch 1 at q = (1/7, 1/7, 0), ×12, 13 cm⁻¹, 1.7 km/s, 5.8 ps, 2.9%; branch 2 at q = (3/7, 1/7, 0), ×24, 36 cm⁻¹, 1.8 km/s, 3.3 ps, 2.5%; branch 1 at q = (2/7, 1/7, 1/7), ×24, 25 cm⁻¹, 1.9 km/s, 2.7 ps, 2.5%. The modes nearest Γ also stand for the longer waves that the mesh misses, so their shares, and those of the lowest frequencies, depend on the mesh. The four-phonon rates are sampled at random, so the lifetime and share of a mode that is scattered mostly that way can be far off.", "It would be 18% higher without four-phonon scattering, the same with one isotope of each element, and the same by relaxation times. Tunnelling between modes gives 48% of it, or 0.39 W/(m K), which is left out of the shares of the heat above. Tunnelling isn't calculated again for any figure in grains, with one isotope or without four-phonon scattering. Our own correction for the longest sound waves, which phono3py's mesh samples poorly, gives 7% of the conductivity. In grains of 100 nm, whose walls scatter every phonon, it is 0.77 W/(m K), or 96% as much.", "At 600 K its phonons are strongly damped. Heat then also shifts their frequencies, which is left out, and can change the value by a third or more.", "A separate calculation of its harmonic spectrum, by frozen waves, found no imaginary mode at its own wavevectors."]}, "run_times": {"this_property": ["Drawing of randomly displaced supercells: 1 s on 4 vCPUs (AMD EPYC).", "r²SCAN single point, 52 runs: from 30 s (92 atoms, 2×2×2 k-mesh) to 4.0 min (115 atoms, 36 k-points) on 16 vCPUs, summing to 75 min.", "phono3py and FourPhonon, phonon Boltzmann transport with three-phonon scattering and randomly sampled four-phonon processes, after a fit of force constants to given forces (23 atoms, 343 three-phonon q-points): 1.8 min on 16 vCPUs (AMD EPYC).", "Together these used 20 vCPU-hours."]}}